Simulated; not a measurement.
{"formula": "Nb8Fe2PdSb4", "space_group": "I-42m", "property": "altermagnetism and spin splitting", "method": {"name": "r²SCAN", "program": "The DFT code and BoltzTraP2 26.3.1", "known_error": "Its classing of a given order agreed with a second analysis for all 137 antiferromagnets in our tests, and r²SCAN overstated the largest splitting by 40% in the one metal that we set against photoemission (Yang et al., arXiv:2405.12575)."}, "notes": ["The remaining notes are on the crystal's structure and ground state.", "r²SCAN puts the magnetic metals Cr, Fe and Co too low in energy beside many of their compounds, so one that has been made can seem unstable, most of all where that element is among its competing phases.", "r²SCAN can give a metal moments that are too large, or that the real one lacks, and can choose the wrong order."], "caution": "The crystal's structure or ground state is in some doubt; see the notes after the results.", "structure": {"cell": {"a": 10.552, "c": 4.961}, "sites": [["Nb", "16j", 0.0819, 0.2944, 0.2432], ["Fe", "4c", 0, 0.5, 0], ["Pd", "2a", 0, 0, 0], ["Sb", "8i", 0.1508, 0.1508, 0.7255]], "relaxed_in": "r²SCAN", "starting_structure": "a calculated one from the Alexandria database"}, "values": {"is_altermagnet": true, "largest_spin_moment_within_a_sphere_μB": 2.47, "wave_type": "d", "mean_splitting_in_the_top_1_eV_of_filled_states_eV": 0.023, "mean_splitting_in_the_bottom_1_eV_of_empty_states_eV": 0.024, "largest_splitting_in_those_filled_states_eV": 0.175, "largest_spin_polarisation_of_a_current_percent": 10, "is_clearly_below_other_sorts_of_order": false, "best_other_order_less_best_altermagnet_meV_per_magnetic_atom": null}, "ground_state": {"method": "r²SCAN", "program": "dft", "energy_above_hull_meV_per_atom": 56, "magnetic_order": "antiferromagnetic"}, "notes_on_the_results": {"notes": ["In the calculated order, spins are opposed in all of the Fe–Fe pairs at 2.48 Å. The real crystal's pattern can be another.", "It is an altermagnet, of d-wave type. No translation or inversion takes one spin's atoms to the other's, but a fourfold rotoinversion does. So the two spins' bands are split, with a sign that changes across two surfaces through Γ. Of the orders that were searched, the best that isn't an altermagnet came out no higher than it. That compares the best order of each sort on the structure and k-points of the search's rougher runs, and so leaves out what each gains by relaxing. An order that alternates from cell to cell is no altermagnet. For each of the 3 distinct ways to double the cell, the one that is most like this order was also run, with no atom moved from this order's own relaxed structure. The lowest of those, which alternates across the (110) planes, lies 36 meV per Fe higher.", "The splittings leave out spin–orbit coupling, and are between each band and the same band of the other spin at its k-point. A mean splitting is over a mesh of 251 k-points that is skewed to keep off the planes where symmetry allows no splitting. The largest splitting found in the top 1 eV of the filled states is 0.18 eV, between −0.76 and −0.59 eV from the Fermi level, at the zone-boundary point k = (0.5, 0, 0.5). Bands are paired in order of energy, which understates a splitting where they cross. By BoltzTraP2, at 300 K and with one relaxation time for both spins, a current is polarised by up to 10%, one way along [0 1 0] and the other way along [1 0 0]. Here k is in the reciprocal axes of the conventional cell.", "The remaining notes are on the crystal's structure and ground state.", "Against the structure on which the magnetic orders were first compared, the lowest one's relaxation strains the crystal by up to 1.4%."]}, "run_times": {"this_property": ["r²SCAN single point with band energies (15 atoms, 320 k-points, bands at 125 k-points, spin-polarised): 82 s on 16 vCPUs (Intel Xeon).", "BoltzTraP2, band interpolation and Boltzmann transport for one spin (15 atoms, 7 bands, 176 irreducible k-points): 3 s on 16 vCPUs (AMD EPYC).", "r²SCAN single point, 4 runs (spin-polarised): from 37 s (15 atoms, 192 k-points) to 2.0 min (30 atoms, 96 k-points) on 16 vCPUs (Intel Xeon), summing to 4.8 min.", "Together these used 99 vCPU-minutes."]}}